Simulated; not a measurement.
{"material": "amorphous Sr₀.₆Mg₀.₄O₁ on 4H-SiC", "family": "amorphous insulators on GaN and silicon carbide", "design": {"channel": "4H-SiC", "host": "Sr", "guest": "Mg", "share": 0.4, "nitrogen": 0}, "what": "one periodic stack of amorphous Sr₀.₆Mg₀.₄O₁ and 4H-SiC(0001), with two interfaces", "formula": "Mg21Sr31C120H24O64Si120", "method": "Quenched from the melt with the learned potential PET-MAD, and partly relaxed in r²SCAN with the channel's inner planes held. The barriers use this stack's line-up, HSE06 edges for the channel, and dielectric-dependent PBE0 edges for the vibrating glass. The channel is two mirrored halves, whose backs are capped with hydrogen and face each other across a gap.", "check_against_measurements": {"summary": "Barriers for holes were compared with 18 photoemission values from three groups, mostly of simple oxides on GaN. A change of insulator within one group's values was 0.63 eV off, against 1.03 eV for predicting no change, but among the metal oxides alone it was hardly better than predicting no change. Barriers for electrons failed the same check (1.6 eV off, no better than no change), and oxynitrides, the interface's own dipole and the other properties are unchecked.", "properties": {"barrier for holes": {"bar": "missed, with an error in a change of 0.63 eV, where 0.5 was allowed and predicting no change gives 1.03", "least_change_taken_as_resolved": "0.65 eV"}}, "failed": {"barrier for electrons": "an error in a change of 1.63 eV, against a bar of 0.50 and 1.60 for predicting no change"}}, "known_limit": "Against 12 measured cases on GaN and SiC, ten of this method's conduction edges were within about 0.8 eV, as often high as low. MgO's was about 3 eV too low, and that of an oxide of Al and Ti 1.5 eV too high. So a change in the barrier for electrons between insulators was no better than predicting none.", "caveats": ["By our own rule, a cell is partly crystallised if its cations' strongest Bragg peak is over half a perfect crystal's. Glassy ones have 0.15 to 0.4 of it, and some lie between.", "The hybrid's gaps of these glasses can miss those of real films by about 2 eV either way. Silica's is 9.9 eV against a measured 8.9 (Afanas'ev and Stesmans, 2000), and MgO's barriers on GaN are 2.3 eV for holes and 0.1 for electrons, against a measured 1.2 and 2.8 (Supardan and colleagues, 2019)."], "quench_ps": 13.8, "partly_crystallised": false, "strongest_bragg_peak_of_the_cations": 0.243, "barriers_ev": {"electrons": -0.428, "holes": 2.221}, "r2scan_gap_at_one_k_point_ev": 0.798, "largest_force_left_ev_angstrom": 0.184, "structure_from_learned_potential": {"lattice_angstrom": [[9.228, 5.328, 0.0], [-9.228, 5.328, 0.0], [0.0, 0.0, 49.379]], "sites_fractional": [["Si", 0.996, 0.502, 0.5575], ["Si", 0.1661, 0.8337, 0.5546], ["Si", 0.0002, 0.003, 0.5551], ["Si", 0.159, 0.3336, 0.5545], ["Si", 0.3296, 0.667, 0.5561], ["Si", 0.3334, 0.1713, 0.5547], ["Si", 0.4948, 0.5009, 0.5543], ["Si", 0.6613, 0.8317, 0.5576], ["Si", 0.499, 0.0024, 0.5554], ["Si", 0.666, 0.3367, 0.5537], ["Si", 0.8341, 0.6719, 0.5547], ["Si", 0.8304, 0.1667, 0.5574], ["C", 0.1637, 0.6661, 0.5429], ["C", 0.3326, 0.0027, 0.5425], ["C", 0.1658, 0.1691, 0.5419], ["C", 0.3292, 0.5011, 0.5425], ["C", 0.4976, 0.8342, 0.5432], ["C", 0.4982, 0.3359, 0.5417], ["C", 0.6636, 0.6678, 0.5428], ["C", 0.83, 0.9997, 0.5439], ["C", 0.6658, 0.1676, 0.5428], ["C", 0.8331, 0.5038, 0.5423], ["C", 0.0008, 0.8364, 0.5422], ["C", 0.9932, 0.3338, 0.5431], ["Si", 0.1658, 0.6661, 0.5044], ["Si", 0.3332, 0.0004, 0.5041], ["Si", 0.1664, 0.1669, 0.5039], ["Si", 0.3326, 0.5005, 0.5041], ["Si", 0.4997, 0.8334, 0.5046], ["Si", 0.4995, 0.3338, 0.5037], ["Si", 0.666, 0.6671, 0.5043], ["Si", 0.8323, 1.0, 0.5049], ["Si", 0.667, 0.1665, 0.5043], ["Si", 0.8339, 0.5008, 0.5042], ["Si", 0.0002, 0.8337, 0.504], ["Si", 0.9981, 0.3333, 0.5046], ["C", 0.1667, 0.5, 0.4914], ["C", 0.3333, 0.8333, 0.4914], ["C", 0.1667, 1.0, 0.4914], ["C", 0.3333, 0.3333, 0.4914], ["C", 0.5, 0.6667, 0.4914], ["C", 0.5, 0.1667, 0.4914], ["C", 0.6667, 0.5, 0.4914], ["C", 0.8333, 0.8333, 0.4914], ["C", 0.6667, 1.0, 0.4914], ["C", 0.8333, 0.3333, 0.4914], ["C", 0.0, 0.6667, 0.4914], ["C", 0.0, 0.1667, 0.4914], ["Si", 0.1667, 0.5, 0.453], ["Si", 0.3333, 0.8333, 0.453], ["Si", 0.1667, 1.0, 0.453], ["Si", 0.3333, 0.3333, 0.453], ["Si", 0.5, 0.6667, 0.453], ["Si", 0.5, 0.1667, 0.453], ["Si", 0.6667, 0.5, 0.453], ["Si", 0.8333, 0.8333, 0.453], ["Si", 0.6667, 1.0, 0.453], ["Si", 0.8333, 0.3333, 0.453], ["Si", 0.0, 0.6667, 0.453], ["Si", 0.0, 0.1667, 0.453], ["C", 0.1667, 0.6667, 0.4402], ["C", 0.3333, 0.0, 0.4402], ["C", 0.1667, 0.1667, 0.4402], ["C", 0.3333, 0.5, 0.4402], ["C", 0.5, 0.8333, 0.4402], ["C", 0.5, 0.3333, 0.4402], ["C", 0.6667, 0.6667, 0.4402], ["C", 0.8333, 0.0, 0.4402], ["C", 0.6667, 0.1667, 0.4402], ["C", 0.8333, 0.5, 0.4402], ["C", 0.0, 0.8333, 0.4402], ["C", 0.0, 0.3333, 0.4402], ["Si", 0.1667, 0.6667, 0.402], ["Si", 0.3333, 0.0, 0.402], ["Si", 0.1667, 0.1667, 0.402], ["Si", 0.3333, 0.5, 0.402], ["Si", 0.5, 0.8333, 0.402], ["Si", 0.5, 0.3333, 0.402], ["Si", 0.6667, 0.6667, 0.402], ["Si", 0.8333, 0.0, 0.402], ["Si", 0.6667, 0.1667, 0.402], ["Si", 0.8333, 0.5, 0.402], ["Si", 0.0, 0.8333, 0.402], ["Si", 0.0, 0.3333, 0.402], ["C", 1.0, 0.5, 0.3894], ["C", 0.1667, 0.8333, 0.3894], ["C", 0.0, 0.0, 0.3894], ["C", 0.1667, 0.3333, 0.3894], ["C", 0.3333, 0.6667, 0.3894], ["C", 0.3333, 0.1667, 0.3894], ["C", 0.5, 0.5, 0.3894], ["C", 0.6667, 0.8333, 0.3894], ["C", 0.5, 1.0, 0.3894], ["C", 0.6667, 0.3333, 0.3894], ["C", 0.8333, 0.6667, 0.3894], ["C", 0.8333, 0.1667, 0.3894], ["Si", 1.0, 0.5, 0.351], ["Si", 0.1667, 0.8333, 0.351], ["Si", 0.0, 0.0, 0.351], ["Si", 0.1667, 0.3333, 0.351], ["Si", 0.3333, 0.6667, 0.351], ["Si", 0.3333, 0.1667, 0.351], ["Si", 0.5, 0.5, 0.351], ["Si", 0.6667, 0.8333, 0.351], ["Si", 0.5, 1.0, 0.351], ["Si", 0.6667, 0.3333, 0.351], ["Si", 0.8333, 0.6667, 0.351], ["Si", 0.8333, 0.1667, 0.351], ["C", 0.1667, 0.6667, 0.3382], ["C", 0.3333, 0.0, 0.3382], ["C", 0.1667, 0.1667, 0.3382], ["C", 0.3333, 0.5, 0.3382], ["C", 0.5, 0.8333, 0.3382], ["C", 0.5, 0.3333, 0.3382], ["C", 0.6667, 0.6667, 0.3382], ["C", 0.8333, 0.0, 0.3382], ["C", 0.6667, 0.1667, 0.3382], ["C", 0.8333, 0.5, 0.3382], ["C", 0.0, 0.8333, 0.3382], ["C", 0.0, 0.3333, 0.3382], ["H", 0.1667, 0.6667, 0.3166], ["H", 0.3333, 0.0, 0.3166], ["H", 0.1667, 0.1667, 0.3166], ["H", 0.3333, 0.5, 0.3166], ["H", 0.5, 0.8333, 0.3166], ["H", 0.5, 0.3333, 0.3166], ["H", 0.6667, 0.6667, 0.3166], ["H", 0.8333, 0.0, 0.3166], ["H", 0.6667, 0.1667, 0.3166], ["H", 0.8333, 0.5, 0.3166], ["H", 0.0, 0.8333, 0.3166], ["H", 0.0, 0.3333, 0.3166], ["Si", 0.0036, 0.5029, 0.9995], ["Si", 0.1676, 0.8352, 0.9986], ["Si", 0.9986, 1.0, 0.9977], ["Si", 0.1694, 0.3355, 0.9984], ["Si", 0.3358, 0.671, 0.0005], ["Si", 0.339, 0.1699, 0.9981], ["Si", 0.5004, 0.5057, 0.9983], ["Si", 0.6665, 0.8372, 0.9993], ["Si", 0.5001, 0.0005, 0.9984], ["Si", 0.6695, 0.3343, 0.0078], ["Si", 0.8291, 0.666, 0.9991], ["Si", 0.8373, 0.1722, 0.0007], ["C", 0.1673, 0.6696, 0.0128], ["C", 0.3346, 0.0019, 0.0117], ["C", 0.169, 0.1672, 0.0111], ["C", 0.3347, 0.5013, 0.0126], ["C", 0.5016, 0.8377, 0.0131], ["C", 0.5023, 0.3382, 0.0125], ["C", 0.666, 0.669, 0.0122], ["C", 0.835, 0.003, 0.0125], ["C", 0.6661, 0.1653, 0.0136], ["C", 0.8364, 0.5031, 0.0133], ["C", 0.9986, 0.8326, 0.0116], ["C", 0.0039, 0.3372, 0.0128], ["Si", 0.1669, 0.6673, 0.0507], ["Si", 0.3329, 0.9996, 0.0502], ["Si", 0.1667, 0.1663, 0.0499], ["Si", 0.3336, 0.5002, 0.0506], ["Si", 0.5002, 0.8342, 0.0508], ["Si", 0.4993, 0.3342, 0.0514], ["Si", 0.6663, 0.6675, 0.0505], ["Si", 0.8342, 0.0003, 0.0505], ["Si", 0.6661, 0.1651, 0.0518], ["Si", 0.8347, 0.5015, 0.0518], ["Si", 0.9998, 0.8336, 0.0502], ["Si", 0.0017, 0.3342, 0.0508], ["C", 0.1667, 0.5, 0.0636], ["C", 0.3333, 0.8333, 0.0636], ["C", 0.1667, 1.0, 0.0636], ["C", 0.3333, 0.3333, 0.0636], ["C", 0.5, 0.6667, 0.0636], ["C", 0.5, 0.1667, 0.0636], ["C", 0.6667, 0.5, 0.0636], ["C", 0.8333, 0.8333, 0.0636], ["C", 0.6667, 1.0, 0.0636], ["C", 0.8333, 0.3333, 0.0636], ["C", 0.0, 0.6667, 0.0636], ["C", 0.0, 0.1667, 0.0636], ["Si", 0.1667, 0.5, 0.102], ["Si", 0.3333, 0.8333, 0.102], ["Si", 0.1667, 1.0, 0.102], ["Si", 0.3333, 0.3333, 0.102], ["Si", 0.5, 0.6667, 0.102], ["Si", 0.5, 0.1667, 0.102], ["Si", 0.6667, 0.5, 0.102], ["Si", 0.8333, 0.8333, 0.102], ["Si", 0.6667, 1.0, 0.102], ["Si", 0.8333, 0.3333, 0.102], ["Si", 0.0, 0.6667, 0.102], ["Si", 0.0, 0.1667, 0.102], ["C", 0.1667, 0.6667, 0.1148], ["C", 0.3333, 0.0, 0.1148], ["C", 0.1667, 0.1667, 0.1148], ["C", 0.3333, 0.5, 0.1148], ["C", 0.5, 0.8333, 0.1148], ["C", 0.5, 0.3333, 0.1148], ["C", 0.6667, 0.6667, 0.1148], ["C", 0.8333, 0.0, 0.1148], ["C", 0.6667, 0.1667, 0.1148], ["C", 0.8333, 0.5, 0.1148], ["C", 0.0, 0.8333, 0.1148], ["C", 0.0, 0.3333, 0.1148], ["Si", 0.1667, 0.6667, 0.153], ["Si", 0.3333, 0.0, 0.153], ["Si", 0.1667, 0.1667, 0.153], ["Si", 0.3333, 0.5, 0.153], ["Si", 0.5, 0.8333, 0.153], ["Si", 0.5, 0.3333, 0.153], ["Si", 0.6667, 0.6667, 0.153], ["Si", 0.8333, 0.0, 0.153], ["Si", 0.6667, 0.1667, 0.153], ["Si", 0.8333, 0.5, 0.153], ["Si", 0.0, 0.8333, 0.153], ["Si", 0.0, 0.3333, 0.153], ["C", 1.0, 0.5, 0.1656], ["C", 0.1667, 0.8333, 0.1656], ["C", 0.0, 0.0, 0.1656], ["C", 0.1667, 0.3333, 0.1656], ["C", 0.3333, 0.6667, 0.1656], ["C", 0.3333, 0.1667, 0.1656], ["C", 0.5, 0.5, 0.1656], ["C", 0.6667, 0.8333, 0.1656], ["C", 0.5, 1.0, 0.1656], ["C", 0.6667, 0.3333, 0.1656], ["C", 0.8333, 0.6667, 0.1656], ["C", 0.8333, 0.1667, 0.1656], ["Si", 1.0, 0.5, 0.204], ["Si", 0.1667, 0.8333, 0.204], ["Si", 0.0, 0.0, 0.204], ["Si", 0.1667, 0.3333, 0.204], ["Si", 0.3333, 0.6667, 0.204], ["Si", 0.3333, 0.1667, 0.204], ["Si", 0.5, 0.5, 0.204], ["Si", 0.6667, 0.8333, 0.204], ["Si", 0.5, 1.0, 0.204], ["Si", 0.6667, 0.3333, 0.204], ["Si", 0.8333, 0.6667, 0.204], ["Si", 0.8333, 0.1667, 0.204], ["C", 0.1667, 0.6667, 0.2167], ["C", 0.3333, 0.0, 0.2167], ["C", 0.1667, 0.1667, 0.2167], ["C", 0.3333, 0.5, 0.2167], ["C", 0.5, 0.8333, 0.2167], ["C", 0.5, 0.3333, 0.2167], ["C", 0.6667, 0.6667, 0.2167], ["C", 0.8333, 0.0, 0.2167], ["C", 0.6667, 0.1667, 0.2167], ["C", 0.8333, 0.5, 0.2167], ["C", 0.0, 0.8333, 0.2167], ["C", 0.0, 0.3333, 0.2167], ["H", 0.1667, 0.6667, 0.2384], ["H", 0.3333, 0.0, 0.2384], ["H", 0.1667, 0.1667, 0.2384], ["H", 0.3333, 0.5, 0.2384], ["H", 0.5, 0.8333, 0.2384], ["H", 0.5, 0.3333, 0.2384], ["H", 0.6667, 0.6667, 0.2384], ["H", 0.8333, 0.0, 0.2384], ["H", 0.6667, 0.1667, 0.2384], ["H", 0.8333, 0.5, 0.2384], ["H", 0.0, 0.8333, 0.2384], ["H", 0.0, 0.3333, 0.2384], ["O", 0.1778, 0.4559, 0.723], ["Sr", 0.8264, 0.8508, 0.8305], ["Mg", 0.3418, 0.8419, 0.6061], ["Sr", 0.9886, 0.3344, 0.935], ["Sr", 0.2567, 0.0396, 0.7272], ["O", 0.6606, 0.4707, 0.6916], ["O", 0.3679, 0.1852, 0.9658], ["O", 0.4877, 0.4922, 0.5884], ["O", 0.8977, 0.1341, 0.6609], ["Sr", 0.8306, 0.1957, 0.8775], ["O", 0.8331, 0.6483, 0.8583], ["O", 0.7427, 0.3301, 0.8441], ["Sr", 0.4997, 0.5626, 0.7239], ["O", 0.8188, 0.9328, 0.7808], ["O", 0.3238, 0.0159, 0.8964], ["Sr", 0.6153, 0.3182, 0.7344], ["O", 0.991, 0.7539, 0.9139], ["O", 0.2794, 0.366, 0.642], ["Mg", 0.3343, 0.5177, 0.9484], ["O", 0.0425, 0.8215, 0.7592], ["Sr", 0.4739, 0.652, 0.6233], ["O", 0.9932, 0.5069, 0.5905], ["O", 0.8703, 0.8227, 0.671], ["Sr", 0.1898, 0.0416, 0.9348], ["Mg", 0.9095, 0.5308, 0.8392], ["O", 0.332, 0.1787, 0.5885], ["Sr", 0.5644, 0.0448, 0.6723], ["O", 0.6222, 0.5242, 0.7699], ["O", 0.1957, 0.6941, 0.7945], ["Mg", 0.3074, 0.3323, 0.6041], ["Mg", 0.654, 0.1816, 0.6058], ["O", 0.2014, 0.7939, 0.7003], ["O", 0.0843, 0.3023, 0.8785], ["Mg", 0.2484, 0.9083, 0.6661], ["O", 0.7805, 0.2087, 0.7837], ["O", 0.8747, 0.493, 0.7389], ["Sr", 0.4623, 0.3104, 0.6576], ["O", 0.8287, 0.1844, 0.9685], ["Mg", 0.6874, 0.0201, 0.9492], ["Sr", 0.9386, 0.6851, 0.7049], ["Sr", 0.3419, 0.821, 0.9319], ["O", 0.0572, 0.5855, 0.8676], ["Mg", 0.0686, 0.7773, 0.7975], ["O", 0.1665, 0.8333, 0.9652], ["O", 0.8165, 0.6449, 0.9662], ["Sr", 0.1345, 0.2076, 0.8391], ["Mg", 0.9075, 0.1312, 0.7926], ["O", 0.0295, 0.0831, 0.7237], ["Sr", 0.2555, 0.6203, 0.6787], ["O", 0.8202, 0.1634, 0.5912], ["Mg", 0.1667, 0.5048, 0.8831], ["Sr", 0.34, 0.0806, 0.7982], ["O", 0.4775, 0.7281, 0.7602], ["Sr", 0.6304, 0.0102, 0.7548], ["O", 0.8339, 0.6759, 0.5877], ["O", 0.9937, 0.5084, 0.9669], ["O", 0.7971, 0.3969, 0.913], ["O", 0.5837, 0.6846, 0.8137], ["Mg", 0.157, 0.2771, 0.7412], ["Sr", 0.8422, 0.9536, 0.6212], ["O", 0.6986, 0.1313, 0.7129], ["O", 0.1033, 0.9397, 0.8241], ["Sr", 0.1245, 0.8395, 0.8692], ["Mg", 0.9906, 0.6684, 0.9487], ["O", 0.1059, 0.2799, 0.7826], ["Mg", 0.6531, 0.7325, 0.774], ["O", 0.1519, 0.3317, 0.5872], ["O", 0.9712, 0.5083, 0.6635], ["O", 0.33, 0.6724, 0.5893], ["Sr", 0.6424, 0.4931, 0.8217], ["Mg", 0.6848, 0.6461, 0.6703], ["O", 0.8891, 0.5913, 0.8015], ["Sr", 0.4872, 0.184, 0.863], ["O", 0.3524, 0.2993, 0.7433], ["Mg", 0.7633, 0.4321, 0.6593], ["O", 0.6515, 0.2421, 0.6431], ["O", 0.6619, 0.3397, 0.5866], ["O", 0.341, 0.6761, 0.9682], ["O", 0.1754, 0.8405, 0.5883], ["Sr", 0.374, 0.4404, 0.7859], ["Mg", 0.8335, 0.6199, 0.7625], ["Sr", 0.2597, 0.7396, 0.7468], ["O", 0.7682, 0.7552, 0.7349], ["O", 0.4121, 0.0118, 0.7574], ["Mg", 0.176, 0.0076, 0.6038], ["O", 0.1729, 0.3449, 0.9656], ["Mg", 0.7084, 0.1693, 0.8203], ["O", 0.4996, 0.0366, 0.827], ["Sr", 0.0081, 0.3427, 0.6229], ["Sr", 0.0995, 0.1073, 0.6706], ["O", 0.9925, 0.9916, 0.965], ["Sr", 0.8101, 0.8308, 0.9319], ["Sr", 0.7774, 0.933, 0.6991], ["O", 0.8589, 0.1035, 0.8322], ["O", 0.3676, 0.099, 0.6832], ["O", 0.6665, 0.8453, 0.9667], ["Sr", 0.9912, 0.6856, 0.6227], ["O", 0.4966, 0.5011, 0.9652], ["O", 0.3491, 0.823, 0.6452], ["Sr", 0.9894, 0.4452, 0.7766], ["O", 0.3889, 0.2923, 0.8262], ["O", 0.6517, 0.821, 0.5907], ["Mg", 0.9368, 0.9241, 0.7514], ["O", 0.6836, 0.5413, 0.6385], ["Sr", 0.6207, 0.3694, 0.947], ["Mg", 0.8847, 0.5723, 0.8913], ["Sr", 0.9319, 0.3264, 0.7009], ["O", 0.5131, 0.0076, 0.9655], ["O", 0.0119, 0.0057, 0.5881], ["O", 0.4984, 0.0082, 0.5889], ["O", 0.5334, 0.6943, 0.679], ["O", 0.1388, 0.9522, 0.6403], ["Mg", 0.6675, 0.5067, 0.6011], ["O", 0.2638, 0.5717, 0.9163], ["Sr", 0.4321, 0.7927, 0.8115], ["O", 0.7675, 0.0279, 0.9143]]}, "structure_after_r2scan": {"lattice_angstrom": [[9.228, 5.328, 0.0], [-9.228, 5.328, 0.0], [0.0, 0.0, 49.379]], "sites_fractional": [["Si", 0.9963, 0.4993, 0.5573], ["Si", 0.1655, 0.8305, 0.5549], ["Si", 0.0027, 0.0009, 0.555], ["Si", 0.1612, 0.3321, 0.5543], ["Si", 0.3307, 0.6637, 0.5555], ["Si", 0.3352, 0.1697, 0.5549], ["Si", 0.4972, 0.4997, 0.5537], ["Si", 0.6625, 0.8301, 0.557], ["Si", 0.4979, 0.998, 0.555], ["Si", 0.666, 0.3306, 0.5535], ["Si", 0.8346, 0.6701, 0.555], ["Si", 0.8333, 0.1632, 0.5561], ["C", 0.1643, 0.6641, 0.5429], ["C", 0.332, 0.0002, 0.5427], ["C", 0.1673, 0.1676, 0.542], ["C", 0.3307, 0.4987, 0.5421], ["C", 0.4982, 0.8317, 0.5428], ["C", 0.4999, 0.3337, 0.5417], ["C", 0.6654, 0.6668, 0.5426], ["C", 0.8323, 0.9968, 0.5435], ["C", 0.6664, 0.1633, 0.5425], ["C", 0.8325, 0.5009, 0.5426], ["C", 0.0012, 0.8338, 0.5423], ["C", 0.9955, 0.3325, 0.5428], ["Si", 0.1659, 0.6659, 0.5045], ["Si", 0.3329, 0.9999, 0.5042], ["Si", 0.1667, 0.1667, 0.504], ["Si", 0.3329, 0.5, 0.504], ["Si", 0.4999, 0.833, 0.5045], ["Si", 0.4997, 0.3333, 0.5037], ["Si", 0.6664, 0.6669, 0.5043], ["Si", 0.8329, 0.9993, 0.5047], ["Si", 0.6669, 0.1657, 0.5041], ["Si", 0.8337, 0.5004, 0.5043], ["Si", 0.0002, 0.8332, 0.5041], ["Si", 0.9987, 0.3333, 0.5045], ["C", 0.1667, 0.5, 0.4914], ["C", 0.3333, 0.8333, 0.4914], ["C", 0.1667, 1.0, 0.4914], ["C", 0.3333, 0.3333, 0.4914], ["C", 0.5, 0.6667, 0.4914], ["C", 0.5, 0.1667, 0.4914], ["C", 0.6667, 0.5, 0.4914], ["C", 0.8333, 0.8333, 0.4914], ["C", 0.6667, 1.0, 0.4914], ["C", 0.8333, 0.3333, 0.4914], ["C", 0.0, 0.6667, 0.4914], ["C", 0.0, 0.1667, 0.4914], ["Si", 0.1667, 0.5, 0.453], ["Si", 0.3333, 0.8333, 0.453], ["Si", 0.1667, 1.0, 0.453], ["Si", 0.3333, 0.3333, 0.453], ["Si", 0.5, 0.6667, 0.453], ["Si", 0.5, 0.1667, 0.453], ["Si", 0.6667, 0.5, 0.453], ["Si", 0.8333, 0.8333, 0.453], ["Si", 0.6667, 1.0, 0.453], ["Si", 0.8333, 0.3333, 0.453], ["Si", 0.0, 0.6667, 0.453], ["Si", 0.0, 0.1667, 0.453], ["C", 0.1667, 0.6667, 0.4402], ["C", 0.3333, 0.0, 0.4402], ["C", 0.1667, 0.1667, 0.4402], ["C", 0.3333, 0.5, 0.4402], ["C", 0.5, 0.8333, 0.4402], ["C", 0.5, 0.3333, 0.4402], ["C", 0.6667, 0.6667, 0.4402], ["C", 0.8333, 0.0, 0.4402], ["C", 0.6667, 0.1667, 0.4402], ["C", 0.8333, 0.5, 0.4402], ["C", 0.0, 0.8333, 0.4402], ["C", 0.0, 0.3333, 0.4402], ["Si", 0.1667, 0.6667, 0.402], ["Si", 0.3333, 0.0, 0.402], ["Si", 0.1667, 0.1667, 0.402], ["Si", 0.3333, 0.5, 0.402], ["Si", 0.5, 0.8333, 0.402], ["Si", 0.5, 0.3333, 0.402], ["Si", 0.6667, 0.6667, 0.402], ["Si", 0.8333, 0.0, 0.402], ["Si", 0.6667, 0.1667, 0.402], ["Si", 0.8333, 0.5, 0.402], ["Si", 0.0, 0.8333, 0.402], ["Si", 0.0, 0.3333, 0.402], ["C", 1.0, 0.5, 0.3894], ["C", 0.1667, 0.8333, 0.3894], ["C", 0.0, 0.0, 0.3894], ["C", 0.1667, 0.3333, 0.3894], ["C", 0.3333, 0.6667, 0.3894], ["C", 0.3333, 0.1667, 0.3894], ["C", 0.5, 0.5, 0.3894], ["C", 0.6667, 0.8333, 0.3894], ["C", 0.5, 1.0, 0.3894], ["C", 0.6667, 0.3333, 0.3894], ["C", 0.8333, 0.6667, 0.3894], ["C", 0.8333, 0.1667, 0.3894], ["Si", 1.0, 0.5, 0.351], ["Si", 0.1667, 0.8333, 0.351], ["Si", 0.0, 0.0, 0.351], ["Si", 0.1667, 0.3333, 0.351], ["Si", 0.3333, 0.6667, 0.351], ["Si", 0.3333, 0.1667, 0.351], ["Si", 0.5, 0.5, 0.351], ["Si", 0.6667, 0.8333, 0.351], ["Si", 0.5, 1.0, 0.351], ["Si", 0.6667, 0.3333, 0.351], ["Si", 0.8333, 0.6667, 0.351], ["Si", 0.8333, 0.1667, 0.351], ["C", 0.1667, 0.6667, 0.3382], ["C", 0.3333, 0.0, 0.3382], ["C", 0.1667, 0.1667, 0.3382], ["C", 0.3333, 0.5, 0.3382], ["C", 0.5, 0.8333, 0.3382], ["C", 0.5, 0.3333, 0.3382], ["C", 0.6667, 0.6667, 0.3382], ["C", 0.8333, 0.0, 0.3382], ["C", 0.6667, 0.1667, 0.3382], ["C", 0.8333, 0.5, 0.3382], ["C", 0.0, 0.8333, 0.3382], ["C", 0.0, 0.3333, 0.3382], ["H", 0.1667, 0.6667, 0.3166], ["H", 0.3333, 0.0, 0.3166], ["H", 0.1667, 0.1667, 0.3166], ["H", 0.3333, 0.5, 0.3166], ["H", 0.5, 0.8333, 0.3166], ["H", 0.5, 0.3333, 0.3166], ["H", 0.6667, 0.6667, 0.3166], ["H", 0.8333, 0.0, 0.3166], ["H", 0.6667, 0.1667, 0.3166], ["H", 0.8333, 0.5, 0.3166], ["H", 0.0, 0.8333, 0.3166], ["H", 0.0, 0.3333, 0.3166], ["Si", 0.0025, 0.4996, 0.9993], ["Si", 0.1678, 0.8338, 0.9984], ["Si", 0.9986, 0.9979, 0.9973], ["Si", 0.1699, 0.3334, 0.9987], ["Si", 0.3347, 0.668, 0.0005], ["Si", 0.3372, 0.1671, 0.9983], ["Si", 0.5023, 0.5045, 0.9987], ["Si", 0.6656, 0.835, 0.9994], ["Si", 0.4993, 0.9985, 0.9984], ["Si", 0.669, 0.333, 0.0101], ["Si", 0.8294, 0.6652, 0.9996], ["Si", 0.8372, 0.1704, 0.0004], ["C", 0.1663, 0.6675, 0.0123], ["C", 0.3343, 0.0001, 0.0115], ["C", 0.1683, 0.1653, 0.011], ["C", 0.3351, 0.4997, 0.0126], ["C", 0.5007, 0.8355, 0.0129], ["C", 0.5016, 0.3357, 0.0125], ["C", 0.6666, 0.6683, 0.0124], ["C", 0.835, 0.0016, 0.0121], ["C", 0.6661, 0.1643, 0.0132], ["C", 0.8361, 0.5014, 0.0132], ["C", 0.9994, 0.8319, 0.0115], ["C", 0.0036, 0.3351, 0.0125], ["Si", 0.1667, 0.6669, 0.0505], ["Si", 0.3326, 0.9989, 0.0502], ["Si", 0.1662, 0.1655, 0.0499], ["Si", 0.3338, 0.5001, 0.0506], ["Si", 0.4998, 0.8337, 0.0507], ["Si", 0.4988, 0.3338, 0.0518], ["Si", 0.6664, 0.6676, 0.0506], ["Si", 0.8344, 0.0002, 0.0504], ["Si", 0.666, 0.1645, 0.052], ["Si", 0.8351, 0.5015, 0.052], ["Si", 0.9999, 0.8336, 0.0501], ["Si", 0.0017, 0.3338, 0.0507], ["C", 0.1667, 0.5, 0.0636], ["C", 0.3333, 0.8333, 0.0636], ["C", 0.1667, 1.0, 0.0636], ["C", 0.3333, 0.3333, 0.0636], ["C", 0.5, 0.6667, 0.0636], ["C", 0.5, 0.1667, 0.0636], ["C", 0.6667, 0.5, 0.0636], ["C", 0.8333, 0.8333, 0.0636], ["C", 0.6667, 1.0, 0.0636], ["C", 0.8333, 0.3333, 0.0636], ["C", 0.0, 0.6667, 0.0636], ["C", 0.0, 0.1667, 0.0636], ["Si", 0.1667, 0.5, 0.102], ["Si", 0.3333, 0.8333, 0.102], ["Si", 0.1667, 1.0, 0.102], ["Si", 0.3333, 0.3333, 0.102], ["Si", 0.5, 0.6667, 0.102], ["Si", 0.5, 0.1667, 0.102], ["Si", 0.6667, 0.5, 0.102], ["Si", 0.8333, 0.8333, 0.102], ["Si", 0.6667, 1.0, 0.102], ["Si", 0.8333, 0.3333, 0.102], ["Si", 0.0, 0.6667, 0.102], ["Si", 0.0, 0.1667, 0.102], ["C", 0.1667, 0.6667, 0.1148], ["C", 0.3333, 0.0, 0.1148], ["C", 0.1667, 0.1667, 0.1148], ["C", 0.3333, 0.5, 0.1148], ["C", 0.5, 0.8333, 0.1148], ["C", 0.5, 0.3333, 0.1148], ["C", 0.6667, 0.6667, 0.1148], ["C", 0.8333, 0.0, 0.1148], ["C", 0.6667, 0.1667, 0.1148], ["C", 0.8333, 0.5, 0.1148], ["C", 0.0, 0.8333, 0.1148], ["C", 0.0, 0.3333, 0.1148], ["Si", 0.1667, 0.6667, 0.153], ["Si", 0.3333, 0.0, 0.153], ["Si", 0.1667, 0.1667, 0.153], ["Si", 0.3333, 0.5, 0.153], ["Si", 0.5, 0.8333, 0.153], ["Si", 0.5, 0.3333, 0.153], ["Si", 0.6667, 0.6667, 0.153], ["Si", 0.8333, 0.0, 0.153], ["Si", 0.6667, 0.1667, 0.153], ["Si", 0.8333, 0.5, 0.153], ["Si", 0.0, 0.8333, 0.153], ["Si", 0.0, 0.3333, 0.153], ["C", 1.0, 0.5, 0.1656], ["C", 0.1667, 0.8333, 0.1656], ["C", 0.0, 0.0, 0.1656], ["C", 0.1667, 0.3333, 0.1656], ["C", 0.3333, 0.6667, 0.1656], ["C", 0.3333, 0.1667, 0.1656], ["C", 0.5, 0.5, 0.1656], ["C", 0.6667, 0.8333, 0.1656], ["C", 0.5, 1.0, 0.1656], ["C", 0.6667, 0.3333, 0.1656], ["C", 0.8333, 0.6667, 0.1656], ["C", 0.8333, 0.1667, 0.1656], ["Si", 1.0, 0.5, 0.204], ["Si", 0.1667, 0.8333, 0.204], ["Si", 0.0, 0.0, 0.204], ["Si", 0.1667, 0.3333, 0.204], ["Si", 0.3333, 0.6667, 0.204], ["Si", 0.3333, 0.1667, 0.204], ["Si", 0.5, 0.5, 0.204], ["Si", 0.6667, 0.8333, 0.204], ["Si", 0.5, 1.0, 0.204], ["Si", 0.6667, 0.3333, 0.204], ["Si", 0.8333, 0.6667, 0.204], ["Si", 0.8333, 0.1667, 0.204], ["C", 0.1667, 0.6667, 0.2167], ["C", 0.3333, 0.0, 0.2167], ["C", 0.1667, 0.1667, 0.2167], ["C", 0.3333, 0.5, 0.2167], ["C", 0.5, 0.8333, 0.2167], ["C", 0.5, 0.3333, 0.2167], ["C", 0.6667, 0.6667, 0.2167], ["C", 0.8333, 0.0, 0.2167], ["C", 0.6667, 0.1667, 0.2167], ["C", 0.8333, 0.5, 0.2167], ["C", 0.0, 0.8333, 0.2167], ["C", 0.0, 0.3333, 0.2167], ["H", 0.1667, 0.6667, 0.2384], ["H", 0.3333, 0.0, 0.2384], ["H", 0.1667, 0.1667, 0.2384], ["H", 0.3333, 0.5, 0.2384], ["H", 0.5, 0.8333, 0.2384], ["H", 0.5, 0.3333, 0.2384], ["H", 0.6667, 0.6667, 0.2384], ["H", 0.8333, 0.0, 0.2384], ["H", 0.6667, 0.1667, 0.2384], ["H", 0.8333, 0.5, 0.2384], ["H", 0.0, 0.8333, 0.2384], ["H", 0.0, 0.3333, 0.2384], ["O", 0.1834, 0.3769, 0.711], ["Sr", 0.8397, 0.7917, 0.829], ["Mg", 0.3383, 0.8307, 0.6056], ["Sr", 0.9963, 0.3282, 0.9363], ["Sr", 0.2746, 0.9956, 0.7272], ["O", 0.6745, 0.4413, 0.6906], ["O", 0.3651, 0.1821, 0.9659], ["O", 0.4931, 0.4918, 0.5876], ["O", 0.9236, 0.111, 0.6604], ["Sr", 0.8736, 0.1619, 0.8755], ["O", 0.8403, 0.5904, 0.8555], ["O", 0.7637, 0.2678, 0.8435], ["Sr", 0.5176, 0.5265, 0.7195], ["O", 0.8365, 0.8733, 0.7809], ["O", 0.3127, 0.9772, 0.8972], ["Sr", 0.6133, 0.2694, 0.7283], ["O", 0.9646, 0.7014, 0.9125], ["O", 0.3042, 0.3717, 0.6419], ["Mg", 0.3421, 0.5123, 0.9493], ["O", 0.0451, 0.7553, 0.7595], ["Sr", 0.479, 0.6494, 0.6223], ["O", 0.9908, 0.5013, 0.5903], ["O", 0.8846, 0.7625, 0.6637], ["Sr", 0.193, 0.043, 0.9343], ["Mg", 0.9188, 0.4694, 0.8401], ["O", 0.3368, 0.1789, 0.5888], ["Sr", 0.581, 0.9906, 0.6713], ["O", 0.6418, 0.4723, 0.7673], ["O", 0.2108, 0.6407, 0.7951], ["Mg", 0.3143, 0.3359, 0.6038], ["Mg", 0.6615, 0.1647, 0.6039], ["O", 0.2111, 0.7621, 0.6998], ["O", 0.1267, 0.2567, 0.8819], ["Mg", 0.266, 0.8954, 0.6673], ["O", 0.7946, 0.1406, 0.7848], ["O", 0.889, 0.4341, 0.7368], ["Sr", 0.4586, 0.2294, 0.6459], ["O", 0.8273, 0.1813, 0.9679], ["Mg", 0.6878, 0.0148, 0.9489], ["Sr", 0.9427, 0.6393, 0.7027], ["Sr", 0.3475, 0.813, 0.9326], ["O", 0.0408, 0.502, 0.8728], ["Mg", 0.0775, 0.7165, 0.798], ["O", 0.1673, 0.832, 0.9647], ["O", 0.8182, 0.6422, 0.9667], ["Sr", 0.1659, 0.1375, 0.8438], ["Mg", 0.9334, 0.0751, 0.7921], ["O", 0.0521, 0.0247, 0.7227], ["Sr", 0.2557, 0.5831, 0.6755], ["O", 0.827, 0.1559, 0.5898], ["Mg", 0.1895, 0.4591, 0.8844], ["Sr", 0.3674, 0.0106, 0.8037], ["O", 0.4844, 0.6691, 0.7591], ["Sr", 0.6459, 0.9548, 0.7533], ["O", 0.833, 0.6736, 0.5882], ["O", 0.9891, 0.5003, 0.9663], ["O", 0.715, 0.3333, 0.9074], ["O", 0.5982, 0.6224, 0.8119], ["Mg", 0.1692, 0.2252, 0.7372], ["Sr", 0.8482, 0.9422, 0.6204], ["O", 0.7147, 0.0725, 0.7118], ["O", 0.1173, 0.8743, 0.8259], ["Sr", 0.1253, 0.7741, 0.8715], ["Mg", 0.9921, 0.6662, 0.9496], ["O", 0.1175, 0.2316, 0.7768], ["Mg", 0.666, 0.6747, 0.7718], ["O", 0.1567, 0.3313, 0.5871], ["O", 0.975, 0.4785, 0.6625], ["O", 0.3313, 0.6654, 0.5886], ["Sr", 0.6525, 0.4295, 0.8195], ["Mg", 0.6859, 0.603, 0.6661], ["O", 0.9024, 0.5248, 0.8013], ["Sr", 0.538, 0.1437, 0.8728], ["O", 0.3698, 0.2609, 0.7386], ["Mg", 0.7645, 0.393, 0.6585], ["O", 0.672, 0.1994, 0.6426], ["O", 0.6596, 0.3242, 0.5866], ["O", 0.3365, 0.6667, 0.9682], ["O", 0.1722, 0.8346, 0.5889], ["Sr", 0.386, 0.3749, 0.7826], ["Mg", 0.8509, 0.555, 0.7621], ["Sr", 0.2681, 0.6982, 0.7474], ["O", 0.7757, 0.7181, 0.731], ["O", 0.4226, 0.9546, 0.7592], ["Mg", 0.1828, 0.0064, 0.6044], ["O", 0.1748, 0.3411, 0.9657], ["Mg", 0.727, 0.1025, 0.8214], ["O", 0.5256, 0.9673, 0.8318], ["Sr", 0.0029, 0.3318, 0.6211], ["Sr", 0.1571, 0.1652, 0.6728], ["O", 0.9931, 0.9875, 0.9643], ["Sr", 0.802, 0.8113, 0.9334], ["Sr", 0.8205, 0.9003, 0.6944], ["O", 0.9, 0.0544, 0.8328], ["O", 0.4154, 0.0763, 0.6856], ["O", 0.6636, 0.8404, 0.9666], ["Sr", 0.984, 0.672, 0.624], ["O", 0.5024, 0.4973, 0.9656], ["O", 0.3491, 0.7988, 0.6441], ["Sr", 0.993, 0.3796, 0.7765], ["O", 0.4005, 0.2327, 0.823], ["O", 0.6539, 0.8206, 0.5902], ["Mg", 0.9474, 0.8656, 0.75], ["O", 0.6794, 0.485, 0.6366], ["Sr", 0.615, 0.3514, 0.9491], ["Mg", 0.8552, 0.5163, 0.8911], ["Sr", 0.9301, 0.2879, 0.6991], ["O", 0.5144, 0.0071, 0.9652], ["O", 0.0189, 0.0029, 0.5881], ["O", 0.4945, 0.9995, 0.5886], ["O", 0.5632, 0.6906, 0.6746], ["O", 0.2034, 0.0007, 0.6426], ["Mg", 0.669, 0.4952, 0.5994], ["O", 0.288, 0.5641, 0.9153], ["Sr", 0.4501, 0.7308, 0.8098], ["O", 0.7619, 0.0092, 0.9137]]}, "definitions": "The barrier for holes is the channel's valence edge less the insulator's, and that for electrons is the insulator's conduction edge less the channel's. By our own rule, the glass's valence edge passes over one filled level for every 20 anions, which in oxides usually puts it 0.2 to 0.7 eV under the highest, and with nitrogen can put it further. Its conduction edge passes over up to as many empty levels that are spread over fewer than ten atoms.", "run_times": ["r²SCAN and HSE06 on the channel's crystal (8 atoms): 8 s on 16 vCPUs (Intel Xeon).", "melt, quench and vibrations of the glass with PET-MAD, 6 runs (110 atoms): 2,054 to 2,183 s each on 4 vCPUs (AMD EPYC).", "r²SCAN relaxation of the glass in the DFT code, 6 runs (110 atoms): 175 to 475 s each on 16 vCPUs (Intel Xeon).", "levels of the glass in the DFT code, once with HSE06 and twice with dielectric-dependent PBE0, 6 runs (110 atoms): 543 to 768 s each on 16 vCPUs (Intel Xeon).", "melt and quench of the insulator on the channel with PET-MAD, 10 runs (284 atoms): 494 to 1,545 s each on 16 vCPUs (AMD EPYC, Intel Xeon).", "r²SCAN relaxation of the stack in the DFT code, 10 runs (380 atoms): 333 to 2,062 s each on 16 vCPUs (Intel Xeon)."]}